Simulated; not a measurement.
{"formula": "Li2PbSiSe4", "space_group": "Cm", "property": "orbital make-up of the electronic states", "method": {"name": "r²SCAN, with Löwdin's projections of the states", "program": "our DFT code", "known_error": "In our tests on 61 crystals, our DFT code and VASP agreed within 0.05 eV on a centre and 1 point on a share nine times in ten, but another choice of orbitals often changes a share by 10 to 60% of itself, and typically moves a centre by 0.1 eV, or by 0.3 for an early metal's d and 0.7 for a metal's p."}, "notes": ["Our DFT code projects the states on free atoms' orbitals, made orthogonal by Löwdin's method, and our own script averages over energy, so counts and shares are approximate.", "A shell's centre is the mean energy of the middle 80% of its filled states, over all its element's atoms, and its marks are the means around their 10% and 90% points. Its count includes its share of the bonds, so a formally empty shell has one too.", "Energies are from the valence-band top, and states are counted down to −17 eV. A shell may have gaps between its marks, so its centre is a mean and needn't be a level. Weight in a distant band can pull a mark far out, and the centre too.", "The shares of the highest filled and the lowest empty state are means over any states that are degenerate with them. Those within 0.3 eV can differ, since a flatter band nearby can outweigh that state.", "The rest of the states lies in shells that aren't named, such as most elements' outer s, or in no orbital, as between the atoms. Most metals' empty p shells aren't projected on, so their neighbours' counts and shares take in part of that weight.", "These states are calculated without spin–orbit coupling, which would split Pb 6p and Se 4p.", "The remaining notes are on the crystal's structure and ground state.", "The gap in r²SCAN is typically 20 to 30% too narrow, by our tests.", "With spin–orbit coupling a gap in r²SCAN is usually too narrow, so it needn't be nearer the real one than the gap without."], "values": {"filled_shells": {"Pb 6s": {"electrons_per_atom": 1.9, "centre_eV": -7.39, "lower_mark_eV": -8.3, "upper_mark_eV": -2.5}, "Pb 6p": {"electrons_per_atom": 1.5, "centre_eV": null, "lower_mark_eV": null, "upper_mark_eV": -1.1}, "Si 3p": {"electrons_per_atom": 2.3, "centre_eV": null, "lower_mark_eV": null, "upper_mark_eV": -2.5}, "Se 4p": {"electrons_per_atom": 4.8, "centre_eV": -2.05, "lower_mark_eV": -4.8, "upper_mark_eV": -0.6}}, "shares_within_0.3_eV_of_the_valence_band_top_percent": {"Se 4p": 94, "Pb 6s": 3, "Pb 6p": 1, "the rest": 2}, "shares_within_0.3_eV_of_the_conduction_band_bottom_percent": {"Pb 6p": 70, "Se 4p": 8, "Si 3p": 6, "the rest": 16}, "shares_of_the_highest_filled_state_percent": {"Se 4p": 99, "the rest": 1}, "shares_of_the_lowest_empty_state_percent": {"Pb 6p": 66, "Si 3p": 7, "Se 4p": 6, "Pb 6s": 1, "the rest": 20}}, "structure": {"cell": {"a": 8.153, "b": 9.628, "c": 6.296, "beta": 129.84}, "sites": [["Li", "4b", 0, 0.2497, 0], ["Pb", "2a", 0.0249, 0, 0.5332], ["Si", "2a", 0.4956, 0, 0.4906], ["Se", "2a", 0.1455, 0, 0.098], ["Se", "2a", 0.5162, 0, 0.8688], ["Se", "4b", 0.1593, 0.3061, 0.4999]], "relaxed_in": "r²SCAN", "starting_structure": "a calculated one from the Open Quantum Materials Database"}, "ground_state": {"method": "r²SCAN", "program": "our DFT code", "energy_above_hull_meV_per_atom": 6, "magnetic_order": "none"}, "notes_on_the_results": {"notes": ["Part of Pb 6p lies far down, among the s bands, which pull its lower mark down to −10.2 eV, and can pull its centre too, which comes out at −3.04 eV, so neither is given as a value.", "Part of Si 3p lies far down, among the s bands, which pull its lower mark down to −12.5 eV, and can pull its centre too, which comes out at −5.84 eV, so neither is given as a value."]}, "run_times": {"this_property": ["Our DFT code, r²SCAN single point with density of states (8 atoms, 5×5×5 k-mesh, 1,452-point k-mesh for the density of states): 55 s on 16 vCPUs (Intel Xeon)."]}}